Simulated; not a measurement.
{"formula": "MgSiO3", "space_group": "Pbca", "property": "point defect", "of": {"defect": "Mg on Si's site", "site": ["Si", "8c", 0.2004, 0.0265, 0.8373]}, "method": {"name": "HSE06 supercell at one k-point, with the atoms held where r²SCAN left them after a search in PBEsol, and corrected for its size", "program": "VASP 6.6.1, with our DFT code for the band gap and the permittivities, and pydefect 0.10.1 for the correction", "known_error": "This sort of defect wasn't checked systematically, but donors' levels deeper than 0.1 eV were 0.3 eV from measured ones on average, and anion vacancies' 0.5 eV."}, "notes": ["The remaining notes are on the crystal's structure and ground state.", "The gap in r²SCAN is typically 20 to 30% too narrow, by our tests."], "caution": "Some of these results are doubtful; see the notes after them.", "structure": {"cell": {"a": 5.174, "b": 18.238, "c": 8.811}, "sites": [["Mg", "8c", 0.1359, 0.1241, 0.1543], ["Mg", "8c", 0.143, 0.1232, 0.5128], ["Si", "8c", 0.0497, 0.7284, 0.6582], ["Si", "8c", 0.2004, 0.0265, 0.8373], ["O", "8c", 0.0327, 0.6833, 0.1596], ["O", "8c", 0.0412, 0.6889, 0.4973], ["O", "8c", 0.1062, 0.5525, 0.6939], ["O", "8c", 0.1674, 0.1969, 0.7213], ["O", "8c", 0.1882, 0.5674, 0.9827], ["O", "8c", 0.1987, 0.5623, 0.3402]], "relaxed_in": "r²SCAN", "starting_structure": "a measured one from the Crystallography Open Database"}, "values": {"stable_charges": null, "transition_levels": null}, "ground_state": {"method": "r²SCAN", "program": "our DFT code", "energy_above_hull_meV_per_atom": 0, "magnetic_order": "none"}, "notes_on_the_results": {"notes": ["Charges from +2 to −2 were calculated, in a supercell of 160 atoms whose images lie 10.2 Å apart. There, at one mean-value k-point, away from Γ, VASP relaxed 17 defect structures with PBEsol, and then, with r²SCAN, the best at each charge that the defect held. A relaxation stops, often at its first step in the second functional, once it is predicted to gain under 4 meV more in the first or 8 meV in the second, and that gain is counted. One that runs out of steps may have up to 50 meV left. The size correction (after Kumagai and Oba) uses a static permittivity of 6.5 to 7.3 by axis. Of two sites it is on the one that is lowest at a charge of −2, by 0.88 eV in PBEsol. Its other charges were started only there, and on another site its levels may differ.", "VASP then ran HSE06 on five of the defect's structures and on the perfect cell, with the atoms held. Those are the states that were stable in r²SCAN or might become so, and the hybrid hasn't tested any other charge. The valence-band top is the perfect cell's highest level, moved by r²SCAN's step from its k-point to the true top, and the gap of 6.8 eV is HSE06's by our DFT code.", "Its levels in HSE06 aren't settled, since not every run finished soundly.", "Counting from the valence-band top, the study from r²SCAN's energies, in the same gap, has (+1/−1) at 1.41 eV; (−1/−2) at 3.00 eV. Not all of that study's levels are settled.", "These further numbers aren't settled. By HSE06's own states, at +1, 0, −1 and −2, (+1/−1) lies 1.49 eV above the valence-band top, and (−1/−2) lies 2.96 eV above the valence-band top.", "Another form of this crystal is 1 meV per atom lower, so this one may be unstable to a distortion that this supercell can't hold."]}, "run_times": {"this_property": ["Our DFT code, r²SCAN single point (80 atoms, 12 k-points): 13 s on 16 vCPUs (AMD EPYC).", "Our DFT code, HSE06 single point (80 atoms, 8 k-points): 2.8 min on 32 vCPUs (AMD EPYC).", "Our DFT code, r²SCAN single point with band energies (80 atoms, 24 k-points, bands at 4 k-points): 19 s on 16 vCPUs (AMD EPYC).", "Our DFT code, r²SCAN DFPT Γ-point phonons, permittivity and Born charges with their ground state (80 atoms, 12 k-points, further k-points of its own for the field's response): 6.1 min on 16 vCPUs (AMD EPYC).", "pydefect, finite-size charge corrections, 20 runs: 2 to 4 s each on 4 vCPUs, summing to 51 s.", "Its runs, timed or not, include those on the perfect crystal, and the semilocal search for the defect's structures."]}}